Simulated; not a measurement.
{"property": "how strain changes a hop's barrier", "host": "rutile GeO2", "formula": "GeO2", "defect": "an interstitial H", "symbol": "H_i", "method": "Plane-wave PAW DFT, in a supercell of 144 sites with one k-point away from Γ, Gaussian smearing of 0.01 eV and no symmetry, at 0 K and without vibrations, dispersion or spin–orbit coupling. The starts are the lowest form and the highest saddle of the lowest path for long-range travel that a search with elastic bands had found in r²SCAN, without strain and with an older build. r²SCAN relaxed the atoms to 0.005 eV/Å without strain, and to 0.01 at each strain of the series. The saddle, to twice those forces, came from a minimum-mode search that tested its curvature and order once but not its ends, and was mostly followed by relaxations across that mode and our own Newton steps along it. HSE06 and PBEsol each moved the atoms again, without strain. Each method has its own lattice and elastic constants, and its cutoff's middle is 570 eV in r²SCAN, 510 eV in HSE06 and 510 eV in PBEsol. Each relaxed cell was searched for lower electronic states. A strained one starts from the unstrained structure and magnetic order, so another form may come lower under strain. Dipoles come from the stress less the perfect supercell's, averaged over the defect's own symmetry. Charged formation energies have Kumagai and Oba's correction, with r²SCAN's static permittivity and its slope in the strain. Their dipoles take the band edge's own slope, in place of the program's estimated offset. A barrier is a plain difference of energies.", "known_error": "This kind missed its check against measurements. The main methods missed five measured migration volumes, all small, by 93% of their mean size on average. Only one was in a host with a gap, germanium, where r²SCAN has the right sign but over twice the size. No saddle's anisotropy was checked. A migration volume can depend on the supercell's size, mostly in oxides and Ge. In r²SCAN a larger supercell changed 13 of 77 migration volumes by over 10% and 0.5 Å³, with a median of 19% among those. Ten of them were among the 32 in oxides, and two among the five in Ge.", "definitions": "Strain and stress are positive in tension. The conventional cell's a lies along x and its b in the plane of x and y, and tensors are listed as xx, yy, zz, yz, xz and xy. The elastic dipole is minus the formation energy's slope in the strain, with the atoms' chemical potentials fixed. The relaxation volume is that energy's slope in the pressure, where 1 Å³ is 6.24 meV/GPa. It's the crystal's change of volume at a fixed number of sites. An atom's listed neighbours are only its nearest, and may leave out bonds that are over about a tenth longer. A charged defect's values depend on where its electrons go, and have the Fermi level tied to the valence band's top unless they name the conduction band. Where a strain splits either edge, dipoles and slopes take its mean. The barrier is the saddle's energy over the lowest form's, which needn't lie beside it, and leaves out the defect's formation. The migration dipole is the saddle's less the mean over the lowest form's orientations, and a positive migration volume means that pressure raises the barrier. Under biaxial strain the crystal is a film on the named plane with a free face, and under uniaxial stress a bar along the named direction with free sides, both by linear elasticity. Slopes are for the printed orientation under each equivalent plane or direction. The series takes at each sign the one that lowers the energy most, as if the defect could turn, and does so for the form and the saddle separately, so it gives the easiest copy of this hop, which needn't be enough for long-range travel. The barrier's slopes hold only while a strain splits the lowest form's orientations by less than kT.", "notes": ["This charge needn't be the stable one at a given Fermi level.", "Without strain, one such path runs only along one line, or any equivalent one, and the search found none as low that spreads further."], "host_crystal": {"space_group": "P4_2/mnm", "a_b_c_Å": {"r²SCAN": [4.412, 4.412, 2.87], "HSE06": [4.408, 4.408, 2.861], "PBEsol": [4.428, 4.428, 2.884]}, "volume_per_atom_Å3": {"r²SCAN": 9.31, "HSE06": 9.27, "PBEsol": 9.42}, "bulk_modulus_GPa": {"r²SCAN": 241, "HSE06": 244, "PBEsol": 220}, "elastic_constants_in_r²SCAN_GPa": {"C11": 324, "C12": 181, "C13": 177, "C33": 581, "C44": 157, "C66": 259}, "band_gap_eV": {"r²SCAN": 2.5, "HSE06": 3.85, "PBEsol": 1.58}, "gap_under_pressure_meV_per_GPa": {"r²SCAN": 51.4, "HSE06": 52.8, "PBEsol": 51.4}}, "lowest_form": {"charge": 1, "net_spin_μB": 0, "structure_in_r²SCAN": {"point_group_within_0.1_Å": "m", "in_words": "One H lies between the sites, with 1 O at 0.99 Å.", "nearest_atoms_Å": ["H 0.00 0.00 0.00", "O -0.78 0.60 0.00"]}, "Bader_charges_and_volumes_in_r²SCAN": "H +0.63 e and 1.2 Å³; the perfect host's Ge +2.61 e and 5.9 Å³; the perfect host's O -1.31 e and 11.0 Å³", "elastic_dipole_eV": {"r²SCAN": [2.2, 7.4, 4.1, 0.0, 0.0, 5.7], "HSE06": [2.2, 7.5, 4.0, 0.0, 0.0, 5.9], "PBEsol": [1.0, 7.3, 3.8, 0.0, 0.0, 5.4]}, "relaxation_volume_Å3": {"r²SCAN": 3.1, "HSE06": 3.1, "PBEsol": 3.0}, "relaxation_volume_with_the_Fermi_level_at_the_conduction_band_Å3": {"r²SCAN": 11.3, "HSE06": 11.6, "PBEsol": 11.2}}, "saddle": {"charge": 1, "net_spin_μB": 0, "structure_in_r²SCAN": {"point_group_within_0.1_Å": "1", "in_words": "One H lies between the sites, with 2 O at 1.22 to 1.28 Å.", "nearest_atoms_Å": ["H 0.00 0.00 0.00", "O 1.01 -0.20 0.66", "O -0.94 -0.63 -0.60"]}, "Bader_charges_and_volumes_in_r²SCAN": "H +0.62 e and 1.1 Å³", "elastic_dipole_eV": {"r²SCAN": [3.5, 5.6, 2.7, -1.5, -2.4, 1.0], "HSE06": [3.5, 5.7, 2.6, -1.5, -2.5, 1.0], "PBEsol": [3.4, 5.0, 2.6, -1.4, -2.2, 0.9]}, "relaxation_volume_Å3": {"r²SCAN": 2.8, "HSE06": 2.8, "PBEsol": 2.9}, "relaxation_volume_with_the_Fermi_level_at_the_conduction_band_Å3": {"r²SCAN": 11.1, "HSE06": 11.3, "PBEsol": 11.1}}, "hop": {"largest_moves_between_its_ends": "H by (0.6, 0.3, 1.4) Å", "barrier_eV": {"r²SCAN": 0.7, "HSE06": 0.73, "PBEsol": 0.58}, "migration_dipole_eV": {"r²SCAN": [-1.3, 0.8, -1.4, -1.5, -2.4, 1.0], "HSE06": [-1.4, 0.8, -1.4, -1.5, -2.5, 1.0], "PBEsol": [-0.8, 0.9, -1.2, -1.4, -2.2, 0.9]}, "migration_volume_Å3": {"r²SCAN": -0.3, "HSE06": -0.3, "PBEsol": -0.1}, "slopes_of_the_barrier": {"meV_per_%_of_biaxial_strain": {"(0 0 1)": {"r²SCAN": -3, "HSE06": -3, "PBEsol": -8}}, "meV_per_%_of_strain_under_uniaxial_stress": {"[1 0 0]": {"r²SCAN": 15, "HSE06": 15, "PBEsol": 10}, "[0 1 0]": {"r²SCAN": -16, "HSE06": -17, "PBEsol": -14}}}, "classical_rates_with_an_assumed_prefactor_of_1e13_per_s": {"at_400_°C": {"log10_of_hops_per_s": {"r²SCAN": 7.7, "HSE06": 7.5, "PBEsol": 8.7}, "factor_at_1_GPa_of_pressure": {"r²SCAN": 1.0, "HSE06": 1.0, "PBEsol": 1.0}, "range_of_the_methods_in_decades": 1.1}}}, "agreement_of_the_methods": "Each of the defect's volumes and slopes has 3 methods. Of the 6 that aren't close to zero, they agree on every sign, and their range is a median 3% of the largest size.", "series_in_r²SCAN": {"hydrostatic_pressure": {"volume_change_%": [-1.5, 0.0, 1.5], "pressure_GPa": [3.79, 0.0, -3.44], "lowest_form": {"mean_distance_from_H_to_its_1_nearest_O_Å": [0.988, 0.987, 0.986]}, "saddle": {"mean_distance_from_H_to_its_2_nearest_O_Å": [1.248, 1.249, 1.25]}, "barrier_eV": [0.697, 0.703, 0.709]}, "biaxial_strain_on_(0 0 1)": {"strain_%": [-2.0, -1.0, 0.0, 1.0, 2.0], "stress_GPa": [-8.91, -4.21, 0.0, 3.72, 6.98], "volume_change_per_unit_strain": 1.39, "lowest_form": {"mean_distance_from_H_to_its_1_nearest_O_Å": [0.991, 0.989, 0.987, 0.986, 0.985]}, "saddle": {"mean_distance_from_H_to_its_2_nearest_O_Å": [1.246, 1.248, 1.249, 1.25, 1.25]}, "barrier_eV": [0.707, 0.705, 0.703, 0.698, 0.689]}, "uniaxial_stress_along_[1 0 0]_unless_another_is_named": {"strain_%": [-1.0, 0.0, 1.0], "stress_GPa": [-2.09, 0.0, 2.06], "volume_change_per_unit_strain": 0.37, "lowest_form": {"direction": ["[1 0 0]", null, "[0 1 0]"], "mean_distance_from_H_to_its_1_nearest_O_Å": [0.991, 0.987, 0.99]}, "saddle": {"direction": ["[1 0 0]", null, "[0 1 0]"], "mean_distance_from_H_to_its_2_nearest_O_Å": [1.246, 1.249, 1.247]}, "barrier_eV": [0.733, 0.703, 0.729]}}, "run_times": ["r²SCAN relaxation and search for lower states of the perfect supercell, in the DFT code (144 atoms): 155 s on 8 vCPUs (Intel Xeon).", "r²SCAN relaxation and search for lower states, in the DFT code (145 atoms): 155 s on 8 vCPUs (Intel Xeon).", "r²SCAN relaxations and searches for lower states under strain of the perfect supercell, in the DFT code, 4 runs (144 atoms): 183 to 333 s each on 8 vCPUs (AMD EPYC).", "r²SCAN relaxations and searches for lower states under strain, in the DFT code (145 atoms): 685 s on 8 vCPUs (AMD EPYC).", "r²SCAN saddle search and search for lower states, in the DFT code (145 atoms): 745 s on 8 vCPUs (AMD EPYC).", "r²SCAN saddle searches and searches for lower states under strain, in the DFT code (145 atoms): 887 s on 8 vCPUs (AMD EPYC).", "HSE06 relaxation and search for lower states of the perfect supercell, in the DFT code (144 atoms): 21 s on one H200.", "HSE06 relaxation and search for lower states, in the DFT code (145 atoms): 30 s on one H200.", "HSE06 saddle search and search for lower states, in the DFT code (145 atoms): 29 s on one H200.", "PBEsol relaxation and search for lower states of the perfect supercell, in the DFT code (144 atoms): 51 s on 8 vCPUs (AMD EPYC).", "PBEsol relaxation and search for lower states, in the DFT code (145 atoms): 62 s on 8 vCPUs (AMD EPYC).", "PBEsol saddle search and search for lower states, in the DFT code (145 atoms): 130 s on 8 vCPUs (AMD EPYC)."]}